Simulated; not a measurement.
{"conductor": "MoP (WC type)", "space_group": "P-6m2 (187)", "shape": "a free-standing (11-20) film", "atoms_in_the_bare_cut's_repeat": "Mo4P4", "nominal_thickness_nm_at_r²SCAN's_lattice": 0.65, "series": ["The (11-20) films of MoP (WC type)", "Conductors' bare films of about 0.7 nm in thickness"], "about": "The ballistic conductance counts the channels that are open along the current, with the atoms at rest. It's the most that this perfect periodic structure could pass, with ideal contacts, and isn't a resistivity: a real line conducts far less once it's longer than a mean free path, and roughness can scatter its surface's states most.", "method": "Plane-wave PAW DFT in VASP, in r²SCAN, PBEsol, RPBE and PBEsol+SOC, at 450 eV, with the datasets P and Mo_pv, about 15 Å of vacuum and no dipole correction. The structure is r²SCAN's, and in PBEsol and RPBE it's scaled evenly to that method's own bulk volume, without being relaxed again. PBEsol+SOC adds spin–orbit coupling to PBEsol's converged potential, without further self-consistency. The self-consistent run, which gives the work function, has a Gaussian smearing of 0.06 eV, and k-points that span 60 Å or more. In its fixed potential we took the bands and their slopes at 1023 k-points in r²SCAN, on a mesh that is 3 times as fine near the Fermi level. Our own script then continued each level linearly across its cell of that mesh, found the chemical potential at 300 K, and averaged the number of open channels over the electrons' energies. The bulk's values are calculated likewise, along the same direction. The nominal thickness is that of a layer that holds the conductor's atoms at the bulk's mean volume for an atom. The excess energy is at 0 K, over as much of the bulk crystal as its atoms make. 1 fΩ m² is 10⁻¹⁵ Ω m², and one quantum is 77.5 µS.", "structure_found_by": "It's a flat cut through the crystal. It keeps r²SCAN's bulk lattice along its plane, in the shortest repeat. PBEsol relaxed all its atoms, both as cut and from a shaken start with no symmetry. The shaken one ended no lower, to within 5 meV, so r²SCAN then relaxed the other. Longer repeats and other packings weren't searched, so it needn't be the lowest form, and a real film might reconstruct or break up. r²SCAN's relaxation has 0.1 eV of smearing, and k-points that span 40 Å or more. With those it also tried a start with parallel moments and one with mixed signs. No moment of 0.1 μB stayed that lowers the cell by 3 meV, so the final runs start with no spin.", "tests": "Our sums gave free electrons' exact conductance within 1% in one, two and three dimensions, but they can miscount at a node or a small gap, usually upwards, unless the mesh there is very fine. Several metals' bulk conductances are within about 1% of those that a second code, our DFT code, gave by another method, and CoSi's and CuAl2's within 3%. A finer mesh moved most tested bulks' by at most about 1%. In seven films, of Cu, Ru, Mo, NiAl, MoP, CoSi and NbAs, a cutoff of 600 eV, 5 Å more vacuum, denser k-points or a finer mesh for the bands moved r²SCAN's conductance by at most 1.1%, its excess energy by 0.4% and its work function by 0.03 eV (0.7%). ", "lab_check": "The conductance hasn't been checked against measurements. The work functions missed our check, on 24 clean faces of ten elements, in films of 1.5 nm or more, against Derry, Kern and Worth's recommended values (as arXiv:1902.07811 quotes them). On average r²SCAN's were 0.28 eV (5.9%) off, PBEsol's 0.20 eV (4.2%) and RPBE's 0.41 eV (8.7%), mostly too low, where our mark was 5%. Their changes between faces were 38 to 43% off, against a mark of 35%, though about 89% had the right sign.", "results": {"r²SCAN": {"ballistic_conductance_along": {"[0001]": {"in_quanta_of_2e2_over_h_per_nm_of_width": 4.67, "per_area_of_the_cross_section_per_fOhm_m2": 0.559, "the_bulk's_per_fOhm_m2": 0.734, "over_the_bulk's": 0.761, "quanta_with_the_chemical_potential_shifted_by_eV": {"-0.2": 7.03, "-0.1": 5.4, "+0.1": 5.02, "+0.2": 5.44}, "conductivity_over_the_bulk's_if_all_states_had_one_lifetime": 0.383}, "[1-100]": {"in_quanta_of_2e2_over_h_per_nm_of_width": 2.56, "per_area_of_the_cross_section_per_fOhm_m2": 0.307, "the_bulk's_per_fOhm_m2": 0.593, "over_the_bulk's": 0.517, "quanta_with_the_chemical_potential_shifted_by_eV": {"-0.2": 5.37, "-0.1": 3.19, "+0.1": 2.94, "+0.2": 3.62}, "conductivity_over_the_bulk's_if_all_states_had_one_lifetime": 0.19}}, "density_of_states_at_the_chemical_potential_per_eV_and_atom_of_the_conductor": 0.575, "the_bulk's_density_of_states": 0.369, "work_function_eV": 4.6, "excess_energy_eV_per_atom": 0.698, "excess_energy_per_nominal_surface_J_m2": 2.51}, "PBEsol": {"lengths_scaled_by": 0.993, "ballistic_conductance_along": {"[0001]": {"in_quanta_of_2e2_over_h_per_nm_of_width": 5.53, "per_area_of_the_cross_section_per_fOhm_m2": 0.666, "the_bulk's_per_fOhm_m2": 0.758, "over_the_bulk's": 0.879, "quanta_with_the_chemical_potential_shifted_by_eV": {"-0.2": 6.72, "-0.1": 6.01, "+0.1": 5.51, "+0.2": 5.77}, "conductivity_over_the_bulk's_if_all_states_had_one_lifetime": 0.431}, "[1-100]": {"in_quanta_of_2e2_over_h_per_nm_of_width": 3.23, "per_area_of_the_cross_section_per_fOhm_m2": 0.39, "the_bulk's_per_fOhm_m2": 0.62, "over_the_bulk's": 0.629, "quanta_with_the_chemical_potential_shifted_by_eV": {"-0.2": 4.97, "-0.1": 3.61, "+0.1": 3.12, "+0.2": 3.99}, "conductivity_over_the_bulk's_if_all_states_had_one_lifetime": 0.234}}, "density_of_states_at_the_chemical_potential_per_eV_and_atom_of_the_conductor": 0.71, "the_bulk's_density_of_states": 0.384, "work_function_eV": 4.61, "excess_energy_eV_per_atom": 0.734, "excess_energy_per_nominal_surface_J_m2": 2.67}, "RPBE": {"lengths_scaled_by": 1.0061, "ballistic_conductance_along": {"[0001]": {"in_quanta_of_2e2_over_h_per_nm_of_width": 5.41, "per_area_of_the_cross_section_per_fOhm_m2": 0.644, "the_bulk's_per_fOhm_m2": 0.737, "over_the_bulk's": 0.874, "quanta_with_the_chemical_potential_shifted_by_eV": {"-0.2": 6.84, "-0.1": 5.7, "+0.1": 5.47, "+0.2": 5.84}, "conductivity_over_the_bulk's_if_all_states_had_one_lifetime": 0.428}, "[1-100]": {"in_quanta_of_2e2_over_h_per_nm_of_width": 3.04, "per_area_of_the_cross_section_per_fOhm_m2": 0.361, "the_bulk's_per_fOhm_m2": 0.597, "over_the_bulk's": 0.605, "quanta_with_the_chemical_potential_shifted_by_eV": {"-0.2": 5.21, "-0.1": 3.4, "+0.1": 3.2, "+0.2": 4.07}, "conductivity_over_the_bulk's_if_all_states_had_one_lifetime": 0.22}}, "density_of_states_at_the_chemical_potential_per_eV_and_atom_of_the_conductor": 0.748, "the_bulk's_density_of_states": 0.408, "work_function_eV": 4.42, "excess_energy_eV_per_atom": 0.6, "excess_energy_per_nominal_surface_J_m2": 2.13}, "PBEsol+SOC": {"lengths_scaled_by": 0.993, "ballistic_conductance_along": {"[0001]": {"in_quanta_of_2e2_over_h_per_nm_of_width": 5.49, "per_area_of_the_cross_section_per_fOhm_m2": 0.662, "the_bulk's_per_fOhm_m2": 0.757, "over_the_bulk's": 0.874, "quanta_with_the_chemical_potential_shifted_by_eV": {"-0.2": 6.73, "-0.1": 5.99, "+0.1": 5.49, "+0.2": 5.33}, "conductivity_over_the_bulk's_if_all_states_had_one_lifetime": 0.424}, "[1-100]": {"in_quanta_of_2e2_over_h_per_nm_of_width": 3.15, "per_area_of_the_cross_section_per_fOhm_m2": 0.38, "the_bulk's_per_fOhm_m2": 0.619, "over_the_bulk's": 0.614, "quanta_with_the_chemical_potential_shifted_by_eV": {"-0.2": 4.79, "-0.1": 3.6, "+0.1": 3.07, "+0.2": 3.78}, "conductivity_over_the_bulk's_if_all_states_had_one_lifetime": 0.225}}, "density_of_states_at_the_chemical_potential_per_eV_and_atom_of_the_conductor": 0.725, "the_bulk's_density_of_states": 0.385}}, "agreement_on_the_conductance_per_area": {"[0001]": {"range_across_methods_as_percent_of_their_mean": 17, "it_is": "below the bulk's in every method"}, "[1-100]": {"range_across_methods_as_percent_of_their_mean": 23, "it_is": "below the bulk's in every method"}}, "inside_the_film": {"about": "In r²SCAN. The shares of the conductance along [0001] weigh each state by its projections on the atoms' spheres, which favour d orbitals.", "layers": 4, "spacings_of_the_top_layers_in_the_bulk_and_here_A": [[1.618, 1.543], [1.618, 1.607], [1.618, 1.543]], "percent_of_the_conductance_by_layer_from_the_top": [["MoP", 33.6], ["MoP", 16.4], ["MoP", 16.4], ["MoP", 33.6]]}, "structure_in_r²SCAN": {"repeat_A": [[3.1801, 0.0, 0.0], [0.0, 5.6048, 0.0]], "currents'_directions": {"[0001]": [1.0, 0.0, 0.0], "[1-100]": [0.0, 1.0, 0.0]}, "atoms_A": [["P", 1.59, 4.704, 7.414], ["Mo", 0.0, 2.913, 7.793], ["P", 1.59, 1.795, 9.14], ["Mo", 0.0, -0.071, 9.153], ["P", 1.59, 4.598, 10.76], ["Mo", 0.0, 2.732, 10.747], ["P", 1.59, 1.902, 12.486], ["Mo", 0.0, 0.11, 12.107]]}, "run_times": ["r²SCAN relaxation of a bulk crystal, in VASP, 2 runs (2 atoms): 23 to 80 s each on 16 vCPUs (AMD EPYC).", "r²SCAN bands of a bulk crystal, in VASP (2 atoms): 307 s on 16 vCPUs (AMD EPYC).", "PBEsol relaxation of a bulk crystal, in VASP, 2 runs (2 atoms): 12 to 25 s each on 16 vCPUs (AMD EPYC).", "PBEsol bands of a bulk crystal, in VASP (2 atoms): 85 s on 16 vCPUs (Intel Xeon).", "RPBE relaxation of a bulk crystal, in VASP, 2 runs (2 atoms): 9 to 28 s each on 16 vCPUs (AMD EPYC).", "RPBE bands of a bulk crystal, in VASP (2 atoms): 112 s on 16 vCPUs (AMD EPYC).", "PBEsol bands with spin–orbit coupling of a bulk crystal, in VASP (2 atoms): 344 s on 16 vCPUs (AMD EPYC).", "PBEsol relaxation of a film, in VASP, 2 runs (8 atoms): 247 to 390 s each on 16 vCPUs (AMD EPYC, Intel Xeon).", "r²SCAN relaxation of a film, in VASP (8 atoms): 494 s on 16 vCPUs (AMD EPYC).", "r²SCAN single point of a film, in VASP, 2 runs (8 atoms): 531 to 2,718 s each on 16 vCPUs (AMD EPYC, Intel Xeon).", "r²SCAN bands of a film, in VASP (8 atoms): 3,081 s on 16 vCPUs (Intel Xeon).", "r²SCAN single point of a bulk crystal, in VASP (2 atoms): 235 s on 16 vCPUs (AMD EPYC).", "PBEsol bands of a film, in VASP (8 atoms): 1,788 s on 16 vCPUs (AMD EPYC).", "PBEsol single point of a bulk crystal, in VASP (2 atoms): 44 s on 16 vCPUs (Intel Xeon).", "RPBE bands of a film, in VASP (8 atoms): 1,386 s on 16 vCPUs (AMD EPYC).", "RPBE single point of a bulk crystal, in VASP (2 atoms): 84 s on 16 vCPUs (Intel Xeon).", "PBEsol bands with spin–orbit coupling of a film, in VASP (8 atoms): 10,921 s on 16 vCPUs (Intel Xeon)."]}